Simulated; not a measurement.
{"formula": "Sc6Te3SeS2", "space_group": "C2/m", "property": "orbital make-up of the electronic states", "method": {"name": "r²SCAN, with Löwdin's projections of the states", "program": "our DFT code", "known_error": "In our tests on 61 crystals, our DFT code and VASP agreed within 0.05 eV on a centre and 1 point on a share nine times in ten, but another choice of orbitals often changes a share by 10 to 60% of itself, and typically moves a centre by 0.1 eV, or by 0.3 for an early metal's d and 0.7 for a metal's p."}, "notes": ["Our DFT code projects the states on free atoms' orbitals, made orthogonal by Löwdin's method, and our own script averages over energy, so counts and shares are approximate.", "A shell's centre is the mean energy of the middle 80% of its filled states, over all its element's atoms, and its marks are the means around their 10% and 90% points. Its count includes its share of the bonds, so a formally empty shell has one too.", "Energies are from the Fermi level, and states are counted down to −17 eV. A shell may have gaps between its marks, so its centre is a mean and needn't be a level. Weight in a distant band can pull a mark far out, and the centre too.", "Densities of states are of both spins, and are converged to about 5%, except beside narrow peaks and in dips. Those at the Fermi level are averaged over about 0.1 eV, so beside a steep edge they take in its tail.", "The rest of the states lies in shells that aren't named, such as most elements' outer s, or in no orbital, as between the atoms. Most metals' empty p shells aren't projected on, so their neighbours' counts and shares take in part of that weight.", "The d shell of Sc is wide enough to take in part of the neighbours' states, so its weight in the filled states and at the Fermi level can be too high.", "These states are calculated without spin–orbit coupling, which would split Se 4p and Te 5p."], "structure": {"cell": {"a": 6.792, "b": 11.76, "c": 6.929, "beta": 109.02}, "sites": [["Sc", "4i", 0.2149, 0, 0.6999], ["Sc", "8j", 0.2438, 0.3244, 0.7038], ["Te", "2a", 0, 0, 0], ["Te", "4g", 0, 0.3379, 0], ["Se", "2d", 0, 0.5, 0.5], ["S", "4h", 0, 0.1674, 0.5]], "relaxed_in": "r²SCAN", "starting_structure": "a calculated one from the Alexandria database"}, "values": {"filled_shells": {"Sc 3d": {"electrons_per_atom": 2.0, "centre_eV": -2.91, "lower_mark_eV": null, "upper_mark_eV": -0.3}, "Te 5s": {"electrons_per_atom": 1.7, "centre_eV": -12.45, "lower_mark_eV": -13.0, "upper_mark_eV": -11.5}, "Te 5p": {"electrons_per_atom": 4.7, "centre_eV": -4.02, "lower_mark_eV": -5.9, "upper_mark_eV": -2.5}, "Se 4p": {"electrons_per_atom": 4.7, "centre_eV": -5.19, "lower_mark_eV": -6.5, "upper_mark_eV": -3.7}, "S 3p": {"electrons_per_atom": 4.7, "centre_eV": -5.81, "lower_mark_eV": -6.7, "upper_mark_eV": -4.6}}, "states_at_the_fermi_level_per_eV_per_atom": 0.39, "mean_states_per_eV_per_atom_in_ranges_from_the_fermi_level": {"−1.5 to 0 eV": 0.33, "−0.3 to 0 eV": 0.42, "0 to 0.3 eV": 0.38, "0 to 1.5 eV": 1.0}, "shares_at_the_fermi_level_percent": {"Sc 3d": 88, "Te 5p": 3, "S 3p": 1, "Se 4p": 1, "the rest": 7}, "states_at_the_fermi_level_per_eV_per_atom_of_its_element": {"Sc 3d": 0.69, "Te 5s": 0.005, "Te 5p": 0.054, "Se 4p": 0.024, "S 3p": 0.018}}, "ground_state": {"method": "r²SCAN", "program": "our DFT code", "energy_above_hull_meV_per_atom": 51, "magnetic_order": "none"}, "notes_on_the_results": {"notes": ["Part of Sc 3d lies far down, among the s bands, which pull its lower mark down to −8.3 eV, so that isn't given as a value.", "Within 1.5 eV of the Fermi level the density of states, per eV and atom and averaged over about 0.1 eV, is highest (2.31) at the upper end of that range. Within 1.5 eV of the Fermi level it is lowest (0.065) at the lower end of that range."]}, "run_times": {"this_property": ["Our DFT code, r²SCAN single point with density of states (12 atoms, 294 k-points, 1,440-point k-mesh for the density of states): 56 s on 16 vCPUs (AMD EPYC)."]}}